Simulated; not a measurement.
{"material": "amorphous Ta₃₁Ti₂₇Zr₂₇Y₁₅ oxide", "nominal_atomic_percent": {"O": 67.53, "Ta": 10.06, "Ti": 8.77, "Y": 4.87, "Zr": 8.77}, "how_its_cells_were_made": "The learned potential PET-MAD-S 1.6 cooled 6 melts of about 100 atoms (starting temperature 4000 to 4500 K) at 88 to 99 K/ps, with its pressure corrected to DFT's, to 45% of their starting temperature, and then to 300 K in a few ps. VASP, in r²SCAN+rVV10 without spin, then relaxed each glass's atoms and volume at 0 K. Springs kept the hot anions from pairing. So fast a quench leaves more disorder than a real glass has, and the composition may really crystallise or unmix.", "cell": "Number 4 of 6. One cell's values scatter about the glass's.", "atoms_in_the_cell": {"O": 70, "Ta": 10, "Ti": 9, "Y": 6, "Zr": 9}, "structure": {"method": "A learned potential's quench, last relaxed in r²SCAN+rVV10 by our DFT code.", "cubic_cell_side_angstrom": 11.07, "positions_angstrom": {"O": [[0.93, 10.44, 5.09], [1.39, 2.29, 9.06], [3.52, 2.32, 0.69], [7.85, 9.9, 3.51], [0.61, 7.87, 10.41], [5.58, 0.9, 4.3], [9.19, 6.78, 2.69], [5.19, 1.7, 9.88], [10.19, 0.3, 7.01], [8.96, 9.85, 9.0], [5.57, 9.12, 5.16], [6.44, 10.52, 9.0], [7.27, 2.96, 8.75], [6.88, 0.09, 1.39], [5.04, 3.4, 6.47], [0.87, 5.9, 1.89], [8.46, 9.03, 0.89], [2.13, 0.41, 0.02], [3.8, 6.18, 3.96], [5.74, 5.09, 8.66], [0.58, 0.63, 2.16], [9.73, 5.89, 5.09], [10.8, 10.1, 10.97], [3.82, 6.37, 0.87], [9.91, 4.93, 7.76], [3.43, 5.69, 6.47], [10.29, 7.7, 8.37], [7.35, 3.22, 3.88], [2.7, 8.8, 9.68], [7.95, 6.93, 7.27], [5.72, 8.0, 7.42], [9.17, 1.16, 3.24], [5.63, 1.25, 7.33], [10.59, 4.22, 10.17], [5.03, 9.37, 2.5], [7.02, 5.48, 2.34], [0.54, 7.67, 3.96], [1.02, 3.91, 6.95], [3.06, 0.2, 3.12], [9.78, 2.34, 0.93], [9.73, 2.33, 8.66], [1.77, 6.09, 9.13], [9.89, 4.35, 3.12], [0.77, 6.81, 6.69], [7.91, 9.83, 6.63], [1.6, 2.96, 2.47], [9.75, 6.57, 0.27], [5.02, 7.45, 9.78], [8.0, 1.11, 10.43], [6.38, 7.71, 1.19], [3.18, 0.36, 8.58], [1.39, 5.18, 4.38], [7.79, 4.75, 0.01], [3.6, 3.52, 4.3], [3.74, 10.89, 5.9], [6.38, 5.41, 5.32], [7.74, 7.25, 10.05], [2.17, 4.56, 0.11], [0.31, 2.37, 4.78], [2.94, 8.77, 4.24], [7.62, 7.48, 4.56], [9.89, 8.41, 5.86], [2.32, 9.05, 1.37], [0.7, 9.66, 8.08], [3.78, 3.42, 9.0], [4.83, 10.05, 10.86], [10.4, 9.6, 2.69], [2.79, 8.24, 7.1], [7.97, 1.49, 5.86], [2.71, 2.07, 6.2]], "Ta": [[3.05, 1.78, 9.81], [7.91, 6.41, 0.93], [9.86, 9.6, 7.36], [7.52, 1.43, 4.16], [1.66, 3.45, 5.32], [4.57, 1.53, 5.83], [2.36, 1.3, 1.79], [4.59, 4.96, 5.24], [6.53, 6.79, 8.68], [1.35, 7.8, 8.31]], "Ti": [[4.35, 9.93, 4.21], [1.53, 9.59, 10.92], [5.56, 3.02, 8.34], [11.03, 3.5, 8.5], [9.84, 6.42, 6.89], [10.96, 5.93, 3.42], [6.19, 0.28, 10.55], [6.9, 9.48, 2.03], [7.01, 8.37, 6.06]], "Y": [[4.46, 9.53, 8.52], [3.72, 5.46, 9.86], [7.99, 0.82, 8.01], [1.46, 0.34, 6.91], [2.85, 4.89, 2.22], [9.38, 0.07, 1.21]], "Zr": [[10.61, 2.53, 2.79], [7.96, 5.32, 4.03], [9.37, 8.44, 3.92], [8.74, 3.06, 10.4], [1.23, 9.8, 3.34], [9.64, 8.46, 10.36], [2.32, 7.12, 5.33], [0.61, 5.76, 10.91], [4.4, 8.27, 0.76]]}}, "density": {"method": "The volume that VASP's r²SCAN+rVV10 gave after the learned potential's quench.", "known_error": "It was 4% from the measured density (root mean square) in 45 oxide glasses and dense films.", "g_per_cm3": 5.77}, "thermal_conductivity": {"method": "Calculated by the harmonic theory of Allen and Feldman, in r²SCAN+rVV10 without spin, by our plane-wave PAW DFT code. That relaxed the cell's atoms again at its volume, to 0.003 eV/Å, and found its force constants by perturbation theory, at 500 eV and Γ. They were interpolated to 4×4×4 wavevectors, with the long-ranged forces of the Born charges. A mode's diffusivity sums its couplings to the others by the heat flux, and we gave that sum's delta function a Gaussian's standard deviation of 1.1 meV, which is four spacings of the lower half of the modes. The modes have Bose–Einstein statistics, and the structure is frozen at every temperature. Anharmonicity, the long free paths of sound waves, any electrons' heat and a film's interfaces are left out.", "known_error": "It usually reads low, and it failed its check on films. For about 55 bulk oxide glasses at room temperature, it gave a median 0.8 of the measured value, and 0.65 to 1.1 for eight in ten. About a quarter of those were measured as diffusivities, which we multiplied by our own heat capacities. For 19 oxide and nitride films the median was 0.8 too, but that range was 0.5 to 1.6, and it predicted the changes between one laboratory's films no better than assuming none. In–Zn and In–Ga–Zn oxides read 0.45 to 0.75, and no oxide of Hf or Zr could be checked. Other temperatures are nearly unchecked, and the cold values can be much lower still, as Si₃N₄'s was at 100 K.", "cautions": ["Some of these results are doubtful; see the notes after them."], "at_300_k_w_per_m_k": 0.86, "along_x_y_and_z_at_300_k_w_per_m_k": [0.897, 0.853, 0.831], "by_temperature_w_per_m_k": {"100 K": 0.41, "150 K": 0.581, "200 K": 0.706, "250 K": 0.796, "300 K": 0.86, "400 K": 0.942, "500 K": 0.988, "600 K": 1.02}, "notes_on_the_results": {"cautions": ["In this cell, some interpolated modes away from Γ are imaginary, and are left out."]}}, "dielectric_response": {"method": "Perturbation theory in r²SCAN+rVV10 by our DFT code, on a shifted 2×2×2 mesh, with the ions' part from the harmonic modes at Γ. One soft mode can dominate that part in a cell.", "known_error": "These weren't themselves checked against measurements. In 356 oxide cells both constants were a median 2% above those of a method in VASP, whose static constant erred by about 25% against measured oxides. That one was 1.6 to 1.8 times too high for five of nine films with much La or Zr, and only 0.4 to 0.6 of the four highest measured constants, those of Nb₂O₅, SrTa₂O₆, LaLuO₃ and a bismuth borate.", "electronic_dielectric_constant": 4.46, "static_dielectric_constant": 20.3, "mean_born_charges_e": {"O": -2.45, "Ta": 5.46, "Ti": 5.01, "Y": 4.08, "Zr": 5.27}}, "run_times": ["r²SCAN+rVV10 relaxation, perturbation theory with a field and Allen–Feldman sums in our DFT code (104 atoms): 624 s on 16 vCPUs (AMD EPYC)."]}